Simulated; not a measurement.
{"formula": "Mg6ZrO8", "space_group": "Fm-3m", "property": "point defect", "of": {"defect": "Al on Zr's site"}, "method": {"name": "HSE06 supercell at one k-point, with the atoms held where r²SCAN left them after a search in PBEsol, and corrected for its size", "program": "VASP 6.6.1, with our DFT code for the band gap and the permittivities, and pydefect 0.10.1 for the correction", "known_error": "Only two deep acceptors' levels were checked, which were 0.06 and 0.13 eV deeper than measured; it binds localised holes less deeply than our study in r²SCAN, by up to 2 eV in the widest gaps."}, "notes": ["Charges from +1 to −1 were calculated, in a supercell of 90 atoms whose images lie 10.5 Å apart. There, at one mean-value k-point, away from Γ, VASP relaxed nine defect structures with PBEsol, and then, with r²SCAN, the best at each charge that the defect held. A relaxation stops, often at its first step in the second functional, once it is predicted to gain under 4 meV more in the first or 8 meV in the second, and that gain is counted. One that runs out of steps may have up to 50 meV left. The size correction (after Kumagai and Oba) uses a static permittivity of 12.2.", "This Al has no valence electron left to give once the defect's charge is −1, so at +1 the further holes are on the host's atoms. Only the nearest neighbours are listed, so longer bonds may be left out.", "The remaining notes are on the crystal's structure and ground state.", "The gap in r²SCAN is typically 20 to 30% too narrow, by our tests."], "caution": "Some of these results are doubtful; see the notes after them.", "structure": {"cell": {"a": 8.577}, "sites": [["Mg", "24d", 0, 0.25, 0.25], ["Zr", "4a", 0, 0, 0], ["O", "8c", 0.25, 0.25, 0.25], ["O", "24e", 0.2404, 0, 0]], "relaxed_in": "r²SCAN", "starting_structure": "a guess, made by putting other elements into a structure that a learned potential had relaxed, and scaling its cell"}, "values": {"host_band_gap_eV": 6.21, "stable_charges": [1, 0, -1], "further_charges_may_be_stable": true, "transition_levels": [{"charges": "+1/0", "above_valence_band_eV": 0.31, "below_conduction_band_eV": 5.9}, {"charges": "0/-1", "above_valence_band_eV": 0.76, "below_conduction_band_eV": 5.45}]}, "ground_state": {"method": "r²SCAN", "program": "our DFT code", "energy_above_hull_meV_per_atom": 139, "magnetic_order": "none"}, "notes_on_the_results": {"notes": ["The perfect crystal gains by a distortion that a defect or a carrier set off in another calculation, so it is probably unstable at 0 K, and these numbers are for the undistorted form.", "VASP then ran HSE06 on three of the defect's structures and on the perfect cell, with the atoms held. Those are the states that were stable in r²SCAN or might become so, and the hybrid hasn't tested any other charge. The valence-band top is the perfect cell's highest level, moved by r²SCAN's step from its k-point to the true top, and the gap of 6.2 eV is HSE06's by our DFT code.", "As the Fermi level rises through the gap, the defect's charge goes from +1 to 0, then −1. (+1/0) lies 0.31 eV above the valence-band top and 5.90 eV below the conduction-band bottom. (0/−1) lies 0.76 eV above the valence-band top and 5.45 eV below the conduction-band bottom.", "Counting from the valence-band top, the study from r²SCAN's energies, in the same gap, has (0/−1) at 1.48 eV. That study's energy at a charge of 0 isn't plain r²SCAN's, whose self-interaction tends to spread a carrier. The trapped hole's energy is taken from its orbital, as calculated in the same structure without that carrier.", "At a charge of −1, it has 6 O at 1.92 Å, where Zr had 6 O at 2.06 Å. At a charge of 0, with one unpaired electron and 75% of the atoms' spin on one O, it has 5 O at 1.81 to 1.88 Å, where Zr had 6 O at 2.06 Å (of which 1 O is now 2.30 Å away). At a charge of +1, it has 6 O at 1.79 to 1.92 Å, where Zr had 6 O at 2.06 Å.", "With self-interaction taken out, the study in r²SCAN traps a hole 1.48 eV from the valence-band top, at a charge of 0. Methods can differ by half an eV or more on such a carrier, even on one structure.", "No starting structure put a second hole into the first one's distortion, so a state with two may lie lower than any here, which would deepen its level or add one.", "In the study in r²SCAN, the last hole at a charge of +1 is bound hardly more deeply, if at all, than one that traps itself in the perfect crystal, which gains 0.58 eV with its self-interaction avoided. So it may belong or pass to the host, and that charge may not be stable. HSE06 often makes so wide a gap too narrow, by a few tenths of an eV or, in the widest, by over 2 eV, so levels may lie further from one edge or both than is given, and one just inside the true gap may be missed."]}, "run_times": {"this_property": ["Our DFT code, r²SCAN single point (15 atoms, 4×4×4 k-mesh): 4 s on 4 vCPUs (AMD EPYC).", "Our DFT code, HSE06 single point with band energies (15 atoms, 3×3×3 k-mesh, bands at 1 k-point): 13 s on 16 vCPUs (AMD EPYC).", "Our DFT code, r²SCAN single point with band energies (15 atoms, 5×5×5 k-mesh, bands at 4 k-points): 6 s on 4 vCPUs (AMD EPYC).", "Our DFT code, r²SCAN DFPT Γ-point phonons, permittivity and Born charges with their ground state (15 atoms, 4×4×4 k-mesh, further k-points of its own for the field's response): 17 s on 16 vCPUs (AMD EPYC).", "pydefect, finite-size charge corrections, 16 runs: 2 to 3 s each on 4 vCPUs (AMD EPYC), summing to 36 s.", "Its runs, timed or not, include those on the perfect crystal, and the semilocal search for the defect's structures."]}}